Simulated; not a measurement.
{"material": "amorphous Zn₃₆Sn₃₁In₂₀W₁₃ oxide", "nominal_atomic_percent": {"In": 7.49, "O": 62.55, "Sn": 11.61, "W": 4.87, "Zn": 13.48}, "how_its_cells_were_made": "The learned potential PET-MAD-S 1.6 cooled 6 melts of about 102 atoms (starting temperature 3300 to 3900 K) at 72 to 85 K/ps, with its pressure corrected to DFT's, to 45% of their starting temperature, and then to 300 K in a few ps. VASP, in r²SCAN+rVV10 without spin, then relaxed each glass's atoms and volume at 0 K. Springs kept the hot anions from pairing. So fast a quench leaves more disorder than a real glass has, and the composition may really crystallise or unmix.", "cell": "Number 3 of 6. One cell's values scatter about the glass's.", "atoms_in_the_cell": {"In": 8, "O": 65, "Sn": 12, "W": 5, "Zn": 14}, "structure": {"method": "A learned potential's quench, last relaxed in r²SCAN+rVV10 by our DFT code.", "cubic_cell_side_angstrom": 11.169, "positions_angstrom": {"In": [[8.8, 7.15, 7.28], [2.82, 5.97, 5.93], [6.05, 5.42, 4.93], [5.46, 5.94, 8.26], [8.34, 2.52, 3.99], [7.13, 9.19, 8.9], [8.12, 1.07, 8.95], [1.62, 8.83, 1.74]], "O": [[8.85, 8.95, 5.14], [3.77, 3.69, 3.15], [4.03, 1.06, 0.05], [10.43, 7.04, 5.91], [1.23, 5.3, 4.65], [11.11, 0.52, 6.68], [2.0, 0.24, 4.88], [7.36, 10.82, 10.19], [3.05, 9.33, 0.29], [3.53, 3.62, 0.23], [0.59, 4.25, 2.27], [0.75, 10.69, 1.69], [8.49, 3.44, 2.12], [9.7, 5.2, 7.5], [4.62, 5.14, 6.59], [8.5, 9.01, 2.43], [9.8, 6.06, 3.43], [4.65, 1.07, 3.25], [1.66, 5.62, 7.75], [8.49, 6.31, 0.45], [9.1, 9.0, 8.14], [7.45, 0.28, 1.73], [7.59, 0.55, 4.29], [4.21, 10.33, 9.14], [2.52, 6.57, 2.24], [2.87, 2.97, 5.51], [4.19, 9.96, 6.54], [2.28, 6.22, 10.44], [5.39, 4.68, 9.93], [9.15, 3.79, 5.44], [0.5, 2.36, 4.81], [7.06, 7.18, 8.44], [0.39, 9.34, 6.54], [1.59, 9.69, 8.98], [2.58, 7.98, 6.22], [0.72, 2.77, 7.74], [6.92, 2.37, 10.19], [4.25, 7.58, 8.9], [0.22, 7.4, 1.18], [10.62, 10.34, 4.14], [9.23, 3.08, 8.95], [4.32, 6.44, 4.4], [1.92, 1.93, 2.46], [7.04, 4.41, 7.51], [0.43, 4.13, 10.11], [5.7, 2.74, 1.08], [10.12, 0.47, 9.11], [9.7, 9.51, 11.14], [4.65, 2.14, 8.85], [6.63, 10.93, 7.74], [6.49, 8.53, 11.02], [9.96, 1.9, 0.14], [2.64, 0.86, 7.44], [10.84, 6.91, 9.48], [10.04, 1.42, 2.96], [5.91, 8.94, 3.43], [1.21, 1.04, 10.48], [7.44, 6.79, 5.58], [8.27, 1.88, 6.94], [6.87, 6.3, 2.92], [6.39, 3.45, 4.44], [4.79, 6.85, 1.02], [5.43, 1.41, 6.1], [3.17, 9.18, 3.16], [0.7, 8.03, 3.87]], "Sn": [[1.81, 3.53, 3.78], [7.85, 9.81, 0.65], [0.53, 6.24, 2.76], [4.65, 2.5, 4.69], [0.69, 0.59, 3.4], [4.34, 7.62, 2.86], [3.82, 2.15, 1.71], [2.7, 10.94, 10.33], [4.64, 0.45, 7.62], [7.65, 7.9, 3.87], [11.04, 2.24, 9.56], [3.1, 8.89, 7.9]], "W": [[5.15, 2.96, 10.38], [8.63, 3.72, 7.32], [10.73, 8.73, 5.14], [1.28, 1.57, 6.44], [0.97, 5.7, 9.38]], "Zn": [[6.7, 6.71, 0.7], [4.48, 8.26, 10.73], [8.53, 5.36, 2.12], [2.99, 9.71, 5.02], [8.98, 10.83, 3.19], [10.36, 5.26, 5.19], [10.43, 2.96, 1.66], [6.07, 10.93, 3.15], [10.7, 0.02, 0.18], [3.29, 5.45, 0.81], [10.8, 9.98, 8.32], [7.22, 0.44, 6.08], [7.64, 2.1, 0.9], [9.89, 7.55, 11.15]]}}, "density": {"method": "The volume that VASP's r²SCAN+rVV10 gave after the learned potential's quench.", "known_error": "It was 4% from the measured density (root mean square) in 45 oxide glasses and dense films.", "g_per_cm3": 6.22}, "thermal_conductivity": {"method": "Calculated by the harmonic theory of Allen and Feldman, in r²SCAN+rVV10 without spin, by our plane-wave PAW DFT code. That relaxed the cell's atoms again at its volume, to 0.003 eV/Å, and found its force constants by perturbation theory, at 500 eV and Γ. They were interpolated to 4×4×4 wavevectors, with the long-ranged forces of the Born charges. A mode's diffusivity sums its couplings to the others by the heat flux, and we gave that sum's delta function a Gaussian's standard deviation of 0.96 meV, which is four spacings of the lower half of the modes. The modes have Bose–Einstein statistics, and the structure is frozen at every temperature. Anharmonicity, the long free paths of sound waves, any electrons' heat and a film's interfaces are left out.", "known_error": "It usually reads low, and it failed its check on films. For about 55 bulk oxide glasses at room temperature, it gave a median 0.8 of the measured value, and 0.65 to 1.1 for eight in ten. About a quarter of those were measured as diffusivities, which we multiplied by our own heat capacities. For 19 oxide and nitride films the median was 0.8 too, but that range was 0.5 to 1.6, and it predicted the changes between one laboratory's films no better than assuming none. In–Zn and In–Ga–Zn oxides read 0.45 to 0.75, and no oxide of Hf or Zr could be checked. Other temperatures are nearly unchecked, and the cold values can be much lower still, as Si₃N₄'s was at 100 K.", "at_300_k_w_per_m_k": 0.65, "along_x_y_and_z_at_300_k_w_per_m_k": [0.63, 0.664, 0.656], "by_temperature_w_per_m_k": {"100 K": 0.384, "150 K": 0.492, "200 K": 0.564, "250 K": 0.614, "300 K": 0.65, "400 K": 0.694, "500 K": 0.719, "600 K": 0.733}}, "dielectric_response": {"method": "Perturbation theory in r²SCAN+rVV10 by our DFT code, on a shifted 2×2×2 mesh, with the ions' part from the harmonic modes at Γ. One soft mode can dominate that part in a cell.", "known_error": "These weren't themselves checked against measurements. In 356 oxide cells both constants were a median 2% above those of a method in VASP, whose static constant erred by about 25% against measured oxides. That one was 1.6 to 1.8 times too high for five of nine films with much La or Zr, and only 0.4 to 0.6 of the four highest measured constants, those of Nb₂O₅, SrTa₂O₆, LaLuO₃ and a bismuth borate.", "electronic_dielectric_constant": 4.07, "static_dielectric_constant": 12.7, "mean_born_charges_e": {"In": 3.36, "O": -2.02, "Sn": 3.93, "W": 5.29, "Zn": 2.22}}, "run_times": ["r²SCAN+rVV10 relaxation, perturbation theory with a field and Allen–Feldman sums in our DFT code (104 atoms): 848 s on 16 vCPUs (AMD EPYC)."]}